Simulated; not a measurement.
{"formula": "CoTi6N3", "space_group": "P2_1/m", "property": "altermagnetism and spin splitting", "method": {"name": "r²SCAN", "program": "dft", "known_error": "Its classing of a given order agreed with a second analysis for all 137 antiferromagnets in our tests, so it is as sure as the calculated order and structure."}, "notes": ["The remaining notes are on the crystal's structure and ground state.", "r²SCAN can give a metal moments that are too large, or that the real one lacks, and can choose the wrong order."], "structure": {"cell": {"a": 9.007, "b": 2.991, "c": 9.478, "beta": 110.4}, "sites": [["Co", "2e", 0.1261, 0.25, 0.3876], ["Ti", "2e", 0.0345, 0.25, 0.8679], ["Ti", "2e", 0.268, 0.25, 0.1631], ["Ti", "2e", 0.4317, 0.25, 0.7215], ["Ti", "2e", 0.6468, 0.25, 0.5608], ["Ti", "2e", 0.6585, 0.25, 0.0612], ["Ti", "2e", 0.8662, 0.25, 0.3718], ["N", "2e", 0.2298, 0.25, 0.7833], ["N", "2e", 0.4637, 0.25, 0.3574], ["N", "2e", 0.8524, 0.25, 0.9798]], "relaxed_in": "r²SCAN", "starting_structure": "a calculated one from the Alexandria database"}, "values": {"is_altermagnet": false, "largest_spin_moment_within_a_sphere_μB": 0.96}, "ground_state": {"method": "r²SCAN", "program": "dft", "energy_above_hull_meV_per_atom": 91, "magnetic_order": "antiferromagnetic"}, "notes_on_the_results": {"notes": ["In the calculated order, spins are parallel out to 2.99 Å, and opposed in all of the Co–Co pairs at 3.91 Å. The real crystal's pattern can be another.", "It isn't an altermagnet, since an inversion takes one spin's atoms to the other's, which makes the two spins' bands the same at every k-point. None of the orders that were searched is one."]}}